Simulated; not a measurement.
{"formula": "Na3PtRh3O8", "space_group": "R-3m", "property": "Bader charges", "method": {"name": "r²SCAN, with Bader's analysis of the density", "program": "our DFT code", "known_error": "In our tests on over 100 crystals, our DFT code's and VASP's mean charges of an element differed by 0.01 e in the median, and by about 0.3 e at most, in perchlorates, where our DFT code's match a calculation with all the electrons."}, "notes": ["Sites are numbered by element in the order of the structure's list, and are given only where an element's atoms differ by 0.05 e or more.", "A Bader charge is not an oxidation state: in a salt it's usually smaller, and in an alloy it also counts how the atoms share the space.", "Our own script averages the atoms' charges, and gives any maximum of the density on a bond between two like atoms of a non-metal or metalloid to those atoms.", "The values leave out spin–orbit coupling.", "The remaining notes are on the crystal's structure and ground state.", "In our tests on compounds of Rh, Ir, Pd, Pt or Au with oxygen or a halogen, the gap in r²SCAN was typically 30 to 50% narrower than HSE06's, which may itself be too wide."], "structure": {"cell": {"a": 6.196, "c": 15.658}, "sites": [["Na", "9d", 0.5, 0, 0.5], ["Pt", "3a", 0, 0, 0], ["Rh", "9e", 0.5, 0, 0], ["O", "6c", 0, 0, 0.2668], ["O", "18h", 0.1646, 0.8354, 0.0646]], "relaxed_in": "r²SCAN", "starting_structure": "a calculated one from the Alexandria database"}, "values": {"mean_charges_e": {"Na": 0.88, "Pt": 1.46, "Rh": 1.32, "O": -1.01}, "charges_of_unlike_sites_e": {"O1": -1.07, "O2": -0.99}, "mean_basin_volumes_Å3": {"Na": 7.8, "Pt": 12.9, "Rh": 12.6, "O": 12.3}}, "ground_state": {"method": "r²SCAN", "program": "our DFT code", "energy_above_hull_meV_per_atom": 15, "magnetic_order": "none"}, "run_times": {"this_property": ["Our DFT code, r²SCAN single point with Bader charges (15 atoms, 6×6×6 k-mesh): 26 s on 4 vCPUs (Intel Xeon)."]}}